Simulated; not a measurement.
{"property": "formation energy and charge levels of a defect in a 2D semiconductor or insulator", "host": "monolayer MoSi₂N₄ (MoSi₂N₄ type (α₁))", "formula": "MoSi2N4", "defect": "Si on an inner site of N", "symbol": "Si_N(inner)", "series": ["Atoms on an inner site of N, in monolayer MoSi₂N₄, with what is put in changing", "Monolayers with Si on the site of an anion, with the host changing"], "method": "Plane-wave PAW DFT in our DFT code, on a free-standing monolayer that repeats only in its plane, with no symmetry and no vibrations. r²SCAN+rVV10 made 75 rough relaxations in a cell of 112 sites at one k-point, from different sites, remade bonds, random moves and net spins, and from the lowest neutral shapes among 120 relaxations in the learned potential PET-MAD and in another. r²SCAN+rVV10 relaxed the lowest few at each charge in the main cell of 252 sites at Γ, and HSE06, which has no dispersion here, relaxed the lowest few of those, and each charge's shape at the next. r²SCAN+rVV10 also tried HSE06's lowest. rev-vdW-DF2 relaxed only r²SCAN+rVV10's lowest, or failing that HSE06's. Each of these three functionals has its own lattice, which is held. Forces were brought under 0.025 eV/Å. The charges from −2 to +2 were tried. The screened hybrid is a single point on HSE06's structure. It is r²SCAN with a share of exact exchange that follows the sheet's calculated screening, from 10% at short range to 100% at long range. Spin–orbit coupling is only in the values that name it, which are single points with any moment along the normal. Each listed charge's lowest state in the main cell was tested by our DFT code's search for lower electronic states. A charged cell is corrected to a lone defect by our own form of the dielectric-slab correction (after Komsa and others, Phys. Rev. X 4, 031044), with r²SCAN+rVV10's static polarisabilities and the far atoms' potentials.", "lab_check_and_known_error": "This kind missed its lab check for levels, sites and ionisation energies, and passed it for the type of doping. The levels were measured by tunnelling in Mo and W dichalcogenides on substrates, while these sheets are free, and are themselves uncertain by 0.1 to 0.35 eV. With spin–orbit shifts added, HSE06's one-electron levels missed 21 measured depths by 0.30 eV on average (14% of the gap, against a mark of 10%), mostly by being shallower, and ordered 87% of clearly different pairs rightly. Its charge transition levels missed 12 by 0.29 eV (15%), the screened hybrid's by 0.27 (14%), and both ordered only 55% rightly. HSE06 had the measured type of doping in 24 of 26 cases, and the site, shape or spin in 10 of 14, some of them measured on thicker crystals, and two hosts' ionisation energies missed by 3% on average. Before doubtful measurements were set aside those were 25 of 29, 10 of 15 and, for three hosts, 6%. No formation energy was checked against a measurement. In r²SCAN+rVV10, and mostly in Mo and W dichalcogenides, a cell about twice as large moved formation energies and levels by 0.02 eV on average (under 1% of the mean energy or gap), though a shallow carrier's can move by 0.2. In that functional VASP repeated 49 formation energies to 0.02 eV on average (0.7% of their mean size), and 99 levels to under 0.01 eV (0.3% of the gap). In 59 cases from across this kind, a search with three times the starts found an HSE06 state that was over 0.1 eV lower (4% of a typical gap) at 10 of 195 charges, by up to 0.85 eV, though at none in a Mo or W dichalcogenide.", "definitions": "A defect counts as named while its guests stay near their sites and no other atom leaves its own by most of a bond. Other defects of the same atoms, such as swaps, weren't searched in full. Charge transition levels are thermodynamic, between the lowest shapes and spins found at each charge, and include the weakly screened energy of charging a sheet in vacuum. Of the band gaps, only the screened hybrid's and G₀W₀'s have that energy too, so a level just beyond another method's edge (a negative depth) can be inside a free sheet's gap. The screened hybrid's depths can be a few tenths of an eV too large, as its gap is mostly wider than G₀W₀'s and lacks spin–orbit coupling. A substrate or a dielectric would narrow the gap, and make donors and acceptors shallower. A carrier spreads over the cell if its mean weight on the outer half of the atoms is over 60% of that on all. A charge that is only such a carrier isn't counted, and a method that doesn't hold a charge has no value for its levels. A defect that is positive at mid-gap acts as a donor, and one that is negative as an acceptor, while a neutral one may still be a deep trap. There two charges are given where a level lies within 0.1 eV, and a neutral defect's spread carrier counts as given up. The screening length is 2π times the in-plane polarisability. One-electron levels are Kohn–Sham eigenvalues above that method's valence band, aligned by the far atoms with no charge correction. They're among the ten bands on either side of the last filled one, less those that spread over the cell. Without spin or spin–orbit coupling each holds two electrons. HSE06's solid reservoirs have r²SCAN+rVV10's cells, which are scaled to its own minimum unless they hold layers, chains or molecules. In a limit that is rich in one of the host's elements, the monolayer sets the other's, and no further compound is considered. A method in which the monolayer is unstable against its elements has no such limits. Heights count from the bent sheet, and nearest atoms are in Å from the defect's middle, with z along the normal. Moments are Hirshfeld's. A small v is a vacancy.", "notes": ["In HSE06 and r²SCAN+rVV10 neutral Si_N(inner) is metastable, since the same atoms are lower as another defect, which is described at the end. No barrier between them was calculated, and no other neutral value is of that form.", "Si_N(inner)(0) is counted, in r²SCAN+rVV10 and the runs that start from it, with another shape. There: One Si lies 0.18 Å outwards and 0.09 Å sideways from a site of N, with 1 Si at 2.12 Å and 3 Mo at 2.29 (×2) and 2.37 Å. From it, that site's other neighbours are 1 N at 2.74 Å.", "In r²SCAN+rVV10 the level to the charge +2 lies well inside the valence band, and isn't listed.", "In r²SCAN+rVV10 the level to the charge -2 lies well inside the conduction band, and isn't listed."], "host_values": {"lattice_constants_Å": {"HSE06": [2.883], "r²SCAN+rVV10": [2.89], "rev-vdW-DF2": [2.903]}, "bonds_in_HSE06_Å": {"Si–N": [1.73, 1.74], "Mo–N": [2.07]}, "band_gap_eV": {"HSE06": 2.28, "screened hybrid": 2.85, "r²SCAN+rVV10": 1.9, "rev-vdW-DF2": 1.77, "r²SCAN+rVV10 with spin–orbit coupling": 1.9, "G₀W₀ from r²SCAN, on HSE06's structure": 2.65}, "valence_band_from_the_vacuum_eV": {"HSE06": -5.79, "screened hybrid": -6.03, "r²SCAN+rVV10": -5.47, "rev-vdW-DF2": -5.58, "r²SCAN+rVV10 with spin–orbit coupling": -5.47}, "static_screening_length_in_r²SCAN+rVV10_Å": 49.4, "formation_energy_eV_per_formula_unit": {"HSE06": -7.01, "r²SCAN+rVV10": -7.9, "rev-vdW-DF2": -7.17}}, "formation_energy_when_neutral_eV": {"caution": "Some of these results are doubtful; see the notes after them.", "from diamond-structure Si and N₂ gas": {"HSE06": 6.67, "r²SCAN+rVV10": 7.03, "rev-vdW-DF2": 6.49}, "notes_on_the_results": {"caution": ["At the charge 0, r²SCAN+rVV10 has another shape or spin than HSE06, and rev-vdW-DF2 starts from that. At the charge 0 the same atoms were 0.8 eV lower as another defect, in HSE06, which isn't counted."]}}, "charge_with_the_Fermi_level_at_mid_gap": {"HSE06": "-1", "screened hybrid": "-1", "r²SCAN+rVV10": "-1", "rev-vdW-DF2": "-1"}, "charges_stable_within_the_gap": {"HSE06": [0, -1], "screened hybrid": [0, -1]}, "charge_transition_levels": [{"transition": "(+1/0)", "caution": "Some of these results are doubtful; see the notes after them.", "from_the_vacuum_eV": {"HSE06": -6.1}, "above_the_valence_band_eV": {"HSE06": -0.3}, "below_the_conduction_band_eV": {"HSE06": 2.58}, "notes_on_the_results": {"caution": ["The defect overlaps its images, so this value depends on the cell's size. At the charge 0, r²SCAN+rVV10 has another shape or spin than HSE06, and rev-vdW-DF2 starts from that. At the charge +1 the same atoms were 1.1 eV lower as another defect, in r²SCAN+rVV10's rough search, which isn't counted. At the charge 0 the same atoms were 0.8 eV lower as another defect, in HSE06, which isn't counted."]}}, {"transition": "(0/-1)", "caution": "Some of these results are doubtful; see the notes after them.", "from_the_vacuum_eV": {"HSE06": -5.09, "screened hybrid": -5.05, "r²SCAN+rVV10": -5.01, "rev-vdW-DF2": -5.17, "r²SCAN+rVV10 with spin–orbit coupling": -5.01}, "above_the_valence_band_eV": {"HSE06": 0.7, "screened hybrid": 0.97, "r²SCAN+rVV10": 0.46, "rev-vdW-DF2": 0.41, "r²SCAN+rVV10 with spin–orbit coupling": 0.47}, "below_the_conduction_band_eV": {"HSE06": 1.58, "screened hybrid": 1.88, "r²SCAN+rVV10": 1.44, "rev-vdW-DF2": 1.36, "r²SCAN+rVV10 with spin–orbit coupling": 1.43}, "notes_on_the_results": {"caution": ["At the charge 0, r²SCAN+rVV10 has another shape or spin than HSE06, and rev-vdW-DF2 starts from that. At the charge 0 the same atoms were 0.8 eV lower as another defect, in HSE06, which isn't counted. At the charge -1 the same atoms were 0.2 eV lower as another defect, in HSE06, which isn't counted."]}}], "agreement_of_the_methods": "HSE06, r²SCAN+rVV10 and rev-vdW-DF2 agree on the sign of the formation energy from the elements, and span 0.54 eV, or 8% of the largest. HSE06, screened hybrid, r²SCAN+rVV10 and rev-vdW-DF2 agree on its charge at mid-gap. From the vacuum, the 4 functionals' (0/-1) levels span 0.16 eV, or 7% of HSE06's gap.", "states": [{"charge": 1, "method": "HSE06", "net_spin_μB": 2, "structure": "One Si lies 0.18 Å outwards and 0.09 Å sideways from a site of N, with 1 Si at 2.13 Å and 3 Mo at 2.26 and 2.34 (×2) Å. From it, that site's other neighbours are 1 N at 2.71 Å.", "largest_moments_μB": ["Mo 0.36", "Mo 0.33", "Si 0.18", "Mo 0.09", "Mo 0.09", "Mo 0.05"], "one_electron_levels_in_the_gap_eV": {"HSE06": ["0.21: down, empty, 55% on Mo, 33% on N, 12% on Si", "0.54: down, empty, 52% on Mo, 26% on N, 21% on Si"]}, "charge_correction_eV": 1.1, "nearest_atoms": ["Si 0.00 0.00 1.44", "Si 0.08 -0.05 3.57", "Mo 0.09 -1.78 -0.08", "Mo 1.59 0.80 -0.08", "Mo -1.44 0.82 -0.09", "N 0.07 -0.05 -1.27", "N 0.07 1.70 3.69", "N -1.37 2.46 1.25", "N -1.44 -0.92 3.69", "N -2.82 -0.05 1.25", "N -1.36 -2.52 1.24", "N 1.50 2.43 1.24", "N 1.52 -2.53 1.25", "N 2.95 -0.06 1.25", "N 1.59 -0.92 3.70"]}, {"charge": 0, "method": "HSE06", "net_spin_μB": 1, "structure": "One Si lies 1.25 Å outwards and 0.06 Å sideways from a site of Si, with 3 N at 1.77 (×2) and 1.81 Å and 1 Si at 2.61 Å. One Si lies 0.38 Å outwards and 0.14 Å sideways from a site of N, with 1 N at 2.14 Å, 3 Mo at 2.34 (×2) and 2.42 Å and 1 Si at 2.61 Å. From it, that site's other neighbours are 1 N at 2.82 Å. Those two sites are 1.74 Å apart, one above the other.", "largest_moments_μB": ["Si 0.68", "N 0.08", "N 0.08", "N 0.07"], "Bader_charges_e": ["Si +2.33", "Si +0.70"], "one_electron_levels_in_the_gap_eV": {"HSE06": ["0.04: up, filled, 54% on Mo, 30% on N, 16% on Si", "0.04: down, filled, 54% on Mo, 30% on N, 16% on Si", "1.22: down, empty, 68% on Si, 28% on N"], "r²SCAN+rVV10 with spin–orbit coupling": ["0.25: empty"]}, "nearest_atoms": ["Si 0.08 0.04 4.21", "Si -0.10 -0.06 1.61", "N -1.26 -0.73 3.28", "N 1.47 -0.81 3.54", "N 0.03 1.68 3.54", "Mo 1.49 0.86 0.03", "Mo 0.01 -1.72 -0.04", "Mo -1.49 0.87 -0.04", "N 0.01 0.01 -1.21", "N -2.90 0.01 1.19", "N -1.45 -2.52 1.19", "Si -2.86 0.05 2.90", "Si -1.38 -2.50 2.90", "Si -1.42 2.52 2.96", "Si 1.47 -2.49 2.96", "Si 2.92 0.03 2.97", "Si 1.48 2.52 2.97", "N 2.92 0.00 1.25", "N 1.46 2.53 1.25", "N -1.43 2.53 1.23", "N 1.48 -2.51 1.23"], "next_states_found": [{"higher_by_eV": {"HSE06": 0.06}, "net_spin_μB": 1, "structure": "One Si lies 0.18 Å outwards and 0.11 Å sideways from a site of N, with 1 Si at 2.12 Å and 3 Mo at 2.28 (×2) and 2.38 Å. From it, that site's other neighbours are 1 N at 2.72 Å."}]}, {"charge": -1, "method": "HSE06", "net_spin_μB": 0, "structure": "One Si lies 0.15 Å outwards from a site of N, with 1 Si at 2.11 Å and 3 Mo at 2.29 Å. From it, that site's other neighbours are 1 N at 2.68 Å.", "Bader_charges_e": ["Si +1.30"], "one_electron_levels_in_the_gap_eV": {"HSE06": ["0.02 (×2): filled, 57% on Mo, 29% on N, 14% on Si"], "r²SCAN+rVV10 with spin–orbit coupling": ["0.05 (×2): filled", "0.11 (×2): filled"]}, "charge_correction_eV": 1.08, "nearest_atoms": ["Si 0.00 0.00 1.41", "Si 0.00 0.00 3.52", "Mo 0.00 -1.74 -0.07", "Mo -1.51 0.87 -0.07", "Mo 1.51 0.87 -0.07", "N 0.00 0.00 -1.26", "N -1.44 2.50 1.25", "N 1.45 -2.50 1.25", "N 2.89 -0.01 1.25", "N 1.44 2.50 1.25", "N -2.89 -0.01 1.25", "N -1.45 -2.49 1.25", "N 1.52 -0.88 3.72", "N 0.00 1.76 3.72", "N -1.52 -0.88 3.72"]}], "lowest_neutral_shapes_of_the_search": [{"method": "r²SCAN+rVV10, roughly, in the small cell", "above_the_lowest_eV": 0.0, "net_spin_μB": 1, "structure": "One Si lies 0.18 Å outwards and 0.10 Å sideways from a site of N, with 1 Si at 2.12 Å and 3 Mo at 2.29 (×2) and 2.37 Å. From it, that site's other neighbours are 1 N at 2.74 Å."}, {"method": "r²SCAN+rVV10, roughly, in the small cell", "above_the_lowest_eV": 0.04, "net_spin_μB": 1, "structure": "One Si lies 1.25 Å outwards from a site of Si, with 3 N at 1.78 Å and 1 Si at 2.63 Å. One Si lies 0.35 Å outwards from a site of N, with 3 Mo at 2.35 (×2) and 2.37 Å and 1 Si at 2.63 Å. From it, that site's other neighbours are 1 N at 2.81 Å. Those two sites are 1.74 Å apart, one above the other."}], "the_same_neutral_atoms_as_another_defect": {"lower_by_eV": {"HSE06": 0.77, "r²SCAN+rVV10": 0.65}, "method": "HSE06", "net_spin_μB": 1, "structure": "One Si lies 1.59 Å outwards and 0.07 Å sideways from a site of Si, with 3 N at 1.89 and 1.99 (×2) Å. One Si lies 0.65 Å outwards and 0.18 Å sideways from a site of N, with 2 N at 2.00 Å and 3 Mo at 2.44 and 2.58 (×2) Å. From it, that site's other neighbours are 1 N at 3.07 Å. Those two sites are 1.74 Å apart, one above the other."}, "run_times": ["r²SCAN+rVV10 single point in our DFT code (112 atoms): 21 s on 4 vCPUs (AMD EPYC).", "r²SCAN+rVV10 rough relaxations of the search, up to eight in turn, in our DFT code, 17 runs (112 atoms): 77 to 8,117 s each on 4 vCPUs (AMD EPYC, Intel Xeon).", "relaxations with a learned potential, and not DFT (112 atoms): 11 s on one shared H100.", "relaxations with the learned potential PET-MAD, and not DFT (112 atoms): 160 s on 16 vCPUs (Intel Xeon).", "r²SCAN+rVV10 single point in our DFT code, 4 runs (252 atoms): 46 to 273 s each on 16 vCPUs (AMD EPYC, Intel Xeon).", "r²SCAN+rVV10 relaxation in our DFT code, 11 runs (252 atoms): 149 to 932 s each on 16 vCPUs (AMD EPYC, Intel Xeon).", "HSE06 single point in our DFT code (252 atoms): 15 s on one H200.", "HSE06 relaxation in our DFT code, 3 runs (252 atoms): 17 to 30 s each on one H100.", "HSE06 relaxation in our DFT code, 3 runs (252 atoms): 12 to 28 s each on one H200.", "r²SCAN+rVV10 search for a lower electronic state in our DFT code, 4 runs (252 atoms): 225 to 807 s each on 16 vCPUs (AMD EPYC, Intel Xeon, Intel Xeon 6975P-C).", "HSE06 search for a lower electronic state in our DFT code, 2 runs (252 atoms): 52 to 74 s each on one H200.", "HSE06 search for a lower electronic state in our DFT code, 2 runs (252 atoms): 54 to 67 s each on one H100.", "screened hybrid single point in our DFT code (252 atoms): 31 s on one H200.", "screened hybrid single point with a search for a lower electronic state in our DFT code (252 atoms): 164 s on one H100.", "rev-vdW-DF2 single point in our DFT code (252 atoms): 52 s on 16 vCPUs (AMD EPYC).", "rev-vdW-DF2 relaxation with a search for a lower electronic state in our DFT code, 3 runs (252 atoms): 244 to 382 s each on 16 vCPUs (AMD EPYC, Intel Xeon Platinum 8488C).", "HSE06 search for a lower electronic state in our DFT code (252 atoms): 2,225 s on 16 vCPUs (AMD EPYC).", "screened hybrid single point with a search for a lower electronic state in our DFT code, in which at least one calculation stopped for want of memory (252 atoms): 1,063 s on 16 vCPUs (AMD EPYC).", "screened hybrid single point with a search for a lower electronic state in our DFT code (252 atoms): 2,201 s on 60 vCPUs (AMD EPYC).", "r²SCAN+rVV10 spin–orbit single point in our DFT code (252 atoms): 25 s on one H200.", "r²SCAN+rVV10 spin–orbit single point with a search for a lower electronic state in our DFT code (252 atoms): 46 s on one H100.", "screened hybrid single point with a search for a lower electronic state in our DFT code (252 atoms): 2,986 s on 16 vCPUs (AMD EPYC).", "r²SCAN+rVV10 spin–orbit single point with a search for a lower electronic state in our DFT code (252 atoms): 1,023 s on 32 vCPUs (Intel Xeon)."]}